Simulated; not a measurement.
{"formula": "Sc2HfZn3", "space_group": "P-3m1", "property": "relaxed structure and formation energy", "method": {"name": "r²SCAN", "program": "dft", "known_error": "On alloys and other crystals with few anions or none in our tests, it missed measured formation enthalpies by 0.05 eV per atom and volumes by 1.5% on average. Its competing phases and elements may have used any of our builds. Put on one zero, their energies agreed within 0.13 meV per atom in nine of ten, but about one magnetic run in fifty ended in another state."}, "notes": ["A learned potential took the relaxation's first steps, and DFT finished it. No distortion of lower symmetry was looked for, except any that an order of spins or orbitals brings, so the crystal may be unstable against one.", "The values with spin–orbit coupling rest on a further run, with no atom moved and the spins started along c. All the others leave it out.", "The hull is built from a list of measured and predicted phases of these elements, in the same method. Most of those were relaxed by a learned potential and then loosely by DFT, which in a few left the potential's cell as it was.", "In our tests the cohesive energies of 22 transition metals missed by 0.4 eV per atom on average, and a compound carries its elements' errors in proportion.", "The states at the Fermi level are averaged over about 0.1 eV.", "A label such as Zn1 counts that element's sites, in the structure's order.", "The formation energy is relative to hcp Sc (ferromagnetic in r²SCAN, unlike the real metal; the moments lower that metal by about 40 meV per Sc atom), hcp Hf and hcp Zn.", "Our list of phases has no other structure of this formula, so none was compared."], "caution": "Some of these results are doubtful; see the notes after them.", "values": {"formation_energy_eV_per_atom": -0.329, "energy_above_hull_meV_per_atom": 27, "cohesive_energy_eV_per_atom": 3.47, "band_gap_eV": 0.0, "states_at_fermi_level_per_eV_per_atom": 0.69, "unenhanced_sommerfeld_coefficient_mJ_per_K2_per_mol_of_atoms": 1.64, "density_g_per_cm3": 7.08, "volume_Å3_per_atom": 18.15, "magnetic_order": "antiferromagnetic", "kind_of_order_is_decided_in_this_method": false, "net_moment_μB_per_formula_unit": 0.0, "formation_energy_with_spin_orbit_eV_per_atom": -0.329, "band_gap_with_spin_orbit_eV": 0.0, "states_at_fermi_level_with_spin_orbit_per_eV_per_atom": 0.7, "dimensions_of_bonding": 3, "is_polar": false, "nearest_neighbours_Å": {"Sc–Zn": 2.86, "Hf–Zn": 2.87}, "neighbours": {"Sc": "8 Zn (4 at 2.86, 3 at 2.87 and 1 at 2.88 Å), 3 Hf at 3.30 Å and 3 Sc at 3.33 Å", "Hf": "8 Zn at 2.87 Å and 6 Sc at 3.30 Å", "Zn1": "2 Hf at 2.87 Å, 6 Sc at 2.87 Å and 6 Zn at 3.31 Å", "Zn2": "5 Sc (4 at 2.86 and 1 at 2.88 Å), 3 Hf at 2.87 Å and 6 Zn at 3.31 Å"}, "lowest_mixture_of_other_formulas": [{"formula": "ScZn", "space_group": "Pm-3m", "share_of_atoms": 0.5, "formation_energy_eV_per_atom": -0.407, "structure_is_from": "the Materials Project"}, {"formula": "Hf2Zn", "space_group": "I4/mmm", "share_of_atoms": 0.25, "formation_energy_eV_per_atom": -0.202, "structure_is_from": "the Materials Project"}, {"formula": "ScZn2", "space_group": "P6/mmm", "share_of_atoms": 0.25, "formation_energy_eV_per_atom": -0.407, "structure_is_by_analogy": true}], "energy_above_that_mixture_meV_per_atom": 27}, "structure": {"cell": {"a": 4.68, "c": 5.741}, "sites": [["Sc", "2d", "1/3", "2/3", 0.3311], ["Hf", "1a", 0, 0, 0], ["Zn", "1b", 0, 0, 0.5], ["Zn", "2d", "1/3", "2/3", 0.833]], "relaxed_in": "r²SCAN", "before_relaxation": {"source": "a calculated one from the Alexandria database", "space_group": "P-3m1", "cell": {"a": 4.704, "c": 5.79}, "sites": [["Sc", "2d", "1/3", "2/3", 0.3304], ["Hf", "1a", 0, 0, 0], ["Zn", "1b", 0, 0, 0.5], ["Zn", "2d", "1/3", "2/3", 0.8329]]}}, "notes_on_the_results": {"notes": ["The magnetic order is undecided, since the lowest states are too close to rank with confidence. Only some starts reach its moments, and DFT often gives such a metal moments that the real one lacks, so this one's may not be real.", "In its magnetic order, a distortion strains the crystal by up to 0.5%, which is averaged out in the structure that is given."]}, "run_times": {"relaxation_and_ground_state": ["The learned potential PET-MAD, first guess at the structure, which DFT may not use (6 atoms): 10 s on 4 vCPUs (Intel Xeon).", "r²SCAN single point, 14 runs: from 6 s (6 atoms, 288 k-points, spin-polarised, light settings) to 48 s (6 atoms, 972 k-points, spin-polarised) on 4 vCPUs, summing to 3.4 min.", "r²SCAN single point, 4 runs (12 atoms, spin-polarised): from 8 s (144 k-points, light settings) to 30 s (540 k-points) on 16 vCPUs, summing to 58 s.", "r²SCAN relaxation (6 atoms, 448 k-points, 5 steps): 10 s on 4 vCPUs (AMD EPYC).", "r²SCAN relaxation, 3 runs: from 7 s (6 atoms, 972 k-points, 3 steps) to 52 s (12 atoms, 540 k-points, spin-polarised, 4 steps) on 16 vCPUs (AMD EPYC), summing to 68 s.", "r²SCAN single point with band energies (12 atoms, 540 k-points, bands at 298 k-points, spin-polarised): 44 s on 16 vCPUs (AMD EPYC).", "r²SCAN single point with density of states (12 atoms, 72 k-points, 576-point k-mesh for the density of states, spin-polarised): 14 s on 16 vCPUs (AMD EPYC).", "r²SCAN+SOC single point with density of states (12 atoms, 72 k-points, 576-point k-mesh for the density of states): 47 s on 16 vCPUs (AMD EPYC).", "Together these used 77 vCPU-minutes."]}}